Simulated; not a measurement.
{"series": "on Ge(100)-(2×1), with one H on each dimer atom: MCl₄ binds at Ge–H and loses Cl as HCl", "what_changes": "the central atom M", "about": "These values are gathered from the members' own records, and the series may have further members that aren't given here. A pair of members is compared in the methods that have both. The methods disagree on it if two put it in opposite orders, each by more than any stated margin, and it's otherwise too close to tell if one is within that margin. Signs are counted likewise. A percentage is null where the mean size is within the margin. Agreement between methods doesn't show that they're right.", "quantities": [{"quantity": "the barrier from the lowest earlier minimum on the surface to the saddle, in eV", "methods_and_checks": [{"for": ["Hf", "Zr"], "about": "Plane-wave PAW DFT on slabs in the DFT code, with no zero-point terms. A learned potential proposed the structures, r²SCAN+rVV10 converged them, and any other method is a single point on those. This sort of step hasn't been checked against measurements. Where 17 of our saddles' energies from the gas were set against experiments, mostly for small molecules on silicon and metals, r²SCAN+rVV10 was off by 0.38 eV on average (70% of their mean size), and too low in 16. On the same structures the error was 0.30 eV (55%) in rev-vdW-DF2, 0.28 eV (51%) in RPBE. RPBE has no dispersion term, so can put a state that dispersion binds, as it does a large adsorbed molecule, far too high. The methods' agreement is therefore also counted without it."}, {"for": ["Si", "Ti"], "about": "Plane-wave PAW DFT on slabs in the DFT code, with no zero-point terms. A learned potential proposed the structures, r²SCAN+rVV10 converged them, and any other method is a single point on those. This sort of step hasn't been checked against measurements. Where 17 of our saddles' energies from the gas were set against experiments, mostly for small molecules on silicon and metals, r²SCAN+rVV10 was off by 0.38 eV on average (70% of their mean size), and too low in 16. On the same structures the error was 0.30 eV (55%) in rev-vdW-DF2, 0.28 eV (51%) in RPBE. RPBE has no dispersion term, so can put a state that dispersion binds, as it does a large adsorbed molecule, far too high. The methods' agreement is therefore also counted without it. A value “on a cluster” is a hybrid's on the slab, corrected to the named method on a cluster that is cut from it, and so isn't independent of that hybrid's."}], "members": [{"member": "Hf", "r²SCAN+rVV10": 1.49, "HSE06-D3(BJ)": 1.47, "rev-vdW-DF2": 1.4, "RPBE": 1.41, "ωB97M-V": 1.71}, {"member": "Si", "r²SCAN+rVV10": 1.8, "CCSD(T) on a cluster": 2.11, "HSE06-D3(BJ)": 1.81, "rev-vdW-DF2": 1.57, "RPBE": 1.99, "ωB97M-V": 2.07}, {"member": "Ti", "r²SCAN+rVV10": 1.31, "HSE06-D3(BJ)": 1.28, "rev-vdW-DF2": 1.25, "RPBE": 1.41, "ωB97M-V on a cluster": 1.5}, {"member": "Zr", "r²SCAN+rVV10": 1.41, "HSE06-D3(BJ)": 1.4, "rev-vdW-DF2": 1.33, "RPBE": 1.35, "ωB97M-V": 1.64}], "agreement": {"margin": 0.03, "all methods but RPBE and CCSD(T) on a cluster and ωB97M-V on a cluster": {"on_each_member's_sign": {"agree": 4, "disagree": 0}, "on_each_pair's_order": {"agree": 6, "disagree": 0}}, "all methods": {"on_each_member's_sign": {"agree": 4, "disagree": 0}, "on_each_pair's_order": {"agree": 4, "disagree": 1, "too_close_to_tell": 1}}, "HSE06-D3(BJ) against r²SCAN+rVV10": {"on_each_member's_sign": {"agree": 4, "disagree": 0}, "on_each_pair's_order": {"agree": 6, "disagree": 0}, "mean_difference": -0.0125, "mean_absolute_difference_as_percent_of_the_mean_size": 1.2, "mean_absolute_difference_in_changes_between_members_as_percent_of_their_mean_size": 8.4}, "rev-vdW-DF2 against r²SCAN+rVV10": {"on_each_member's_sign": {"agree": 4, "disagree": 0}, "on_each_pair's_order": {"agree": 6, "disagree": 0}, "mean_difference": -0.115, "mean_absolute_difference_as_percent_of_the_mean_size": 7.7, "mean_absolute_difference_in_changes_between_members_as_percent_of_their_mean_size": 33.5}, "ωB97M-V against r²SCAN+rVV10": {"on_each_member's_sign": {"agree": 3, "disagree": 0}, "on_each_pair's_order": {"agree": 3, "disagree": 0}, "mean_difference": 0.24, "mean_absolute_difference_as_percent_of_the_mean_size": 15.3, "mean_absolute_difference_in_changes_between_members_as_percent_of_their_mean_size": 12.8}, "RPBE against r²SCAN+rVV10": {"on_each_member's_sign": {"agree": 4, "disagree": 0}, "on_each_pair's_order": {"agree": 4, "disagree": 1, "too_close_to_tell": 1}, "mean_difference": 0.0375, "mean_absolute_difference_as_percent_of_the_mean_size": 7.2, "mean_absolute_difference_in_changes_between_members_as_percent_of_their_mean_size": 62.6}}}, {"quantity": "the largest rise on the whole way from the reactants to the products, any desorption included, in eV", "methods_and_checks": [{"for": ["Hf", "Zr"], "about": "Plane-wave PAW DFT on slabs in the DFT code, with no zero-point terms. A learned potential proposed the structures, r²SCAN+rVV10 converged them, and any other method is a single point on those. This sort of step hasn't been checked against measurements. Where 17 of our saddles' energies from the gas were set against experiments, mostly for small molecules on silicon and metals, r²SCAN+rVV10 was off by 0.38 eV on average (70% of their mean size), and too low in 16. On the same structures the error was 0.30 eV (55%) in rev-vdW-DF2, 0.28 eV (51%) in RPBE. RPBE has no dispersion term, so can put a state that dispersion binds, as it does a large adsorbed molecule, far too high. The methods' agreement is therefore also counted without it."}, {"for": ["Si", "Ti"], "about": "Plane-wave PAW DFT on slabs in the DFT code, with no zero-point terms. A learned potential proposed the structures, r²SCAN+rVV10 converged them, and any other method is a single point on those. This sort of step hasn't been checked against measurements. Where 17 of our saddles' energies from the gas were set against experiments, mostly for small molecules on silicon and metals, r²SCAN+rVV10 was off by 0.38 eV on average (70% of their mean size), and too low in 16. On the same structures the error was 0.30 eV (55%) in rev-vdW-DF2, 0.28 eV (51%) in RPBE. RPBE has no dispersion term, so can put a state that dispersion binds, as it does a large adsorbed molecule, far too high. The methods' agreement is therefore also counted without it. A value “on a cluster” is a hybrid's on the slab, corrected to the named method on a cluster that is cut from it, and so isn't independent of that hybrid's."}], "members": [{"member": "Hf", "r²SCAN+rVV10": 1.71, "HSE06-D3(BJ)": 1.65, "rev-vdW-DF2": 1.54, "RPBE": 1.92, "ωB97M-V": 1.79}, {"member": "Si", "r²SCAN+rVV10": 1.8, "CCSD(T) on a cluster": 2.11, "HSE06-D3(BJ)": 1.81, "rev-vdW-DF2": 1.57, "RPBE": 2.38, "ωB97M-V": 2.07}, {"member": "Ti", "r²SCAN+rVV10": 1.31, "HSE06-D3(BJ)": 1.28, "rev-vdW-DF2": 1.25, "RPBE": 1.91, "ωB97M-V on a cluster": 1.5}, {"member": "Zr", "r²SCAN+rVV10": 1.65, "HSE06-D3(BJ)": 1.62, "rev-vdW-DF2": 1.51, "RPBE": 1.86, "ωB97M-V": 1.77}], "agreement": {"margin": 0.03, "all methods but RPBE and CCSD(T) on a cluster and ωB97M-V on a cluster": {"on_each_member's_sign": {"agree": 4, "disagree": 0}, "on_each_pair's_order": {"agree": 4, "disagree": 0, "too_close_to_tell": 2}}, "all methods": {"on_each_member's_sign": {"agree": 4, "disagree": 0}, "on_each_pair's_order": {"agree": 2, "disagree": 1, "too_close_to_tell": 3}}, "HSE06-D3(BJ) against r²SCAN+rVV10": {"on_each_member's_sign": {"agree": 4, "disagree": 0}, "on_each_pair's_order": {"agree": 5, "disagree": 0, "too_close_to_tell": 1}, "mean_difference": -0.0275, "mean_absolute_difference_as_percent_of_the_mean_size": 2.0, "mean_absolute_difference_in_changes_between_members_as_percent_of_their_mean_size": 13.7}, "rev-vdW-DF2 against r²SCAN+rVV10": {"on_each_member's_sign": {"agree": 4, "disagree": 0}, "on_each_pair's_order": {"agree": 4, "disagree": 0, "too_close_to_tell": 2}, "mean_difference": -0.15, "mean_absolute_difference_as_percent_of_the_mean_size": 9.3, "mean_absolute_difference_in_changes_between_members_as_percent_of_their_mean_size": 35.3}, "ωB97M-V against r²SCAN+rVV10": {"on_each_member's_sign": {"agree": 3, "disagree": 0}, "on_each_pair's_order": {"agree": 2, "disagree": 0, "too_close_to_tell": 1}, "mean_difference": 0.157, "mean_absolute_difference_as_percent_of_the_mean_size": 9.1, "mean_absolute_difference_in_changes_between_members_as_percent_of_their_mean_size": 126.7}, "RPBE against r²SCAN+rVV10": {"on_each_member's_sign": {"agree": 4, "disagree": 0}, "on_each_pair's_order": {"agree": 4, "disagree": 1, "too_close_to_tell": 1}, "mean_difference": 0.4, "mean_absolute_difference_as_percent_of_the_mean_size": 24.7, "mean_absolute_difference_in_changes_between_members_as_percent_of_their_mean_size": 100.7}}}, {"quantity": "the saddle's energy from the gas, in eV", "methods_and_checks": [{"for": ["Hf", "Zr"], "about": "Plane-wave PAW DFT on slabs in the DFT code, with no zero-point terms. A learned potential proposed the structures, r²SCAN+rVV10 converged them, and any other method is a single point on those. This sort of step hasn't been checked against measurements. Where 17 of our saddles' energies from the gas were set against experiments, mostly for small molecules on silicon and metals, r²SCAN+rVV10 was off by 0.38 eV on average (70% of their mean size), and too low in 16. On the same structures the error was 0.30 eV (55%) in rev-vdW-DF2, 0.28 eV (51%) in RPBE. RPBE has no dispersion term, so can put a state that dispersion binds, as it does a large adsorbed molecule, far too high. The methods' agreement is therefore also counted without it."}, {"for": ["Si", "Ti"], "about": "Plane-wave PAW DFT on slabs in the DFT code, with no zero-point terms. A learned potential proposed the structures, r²SCAN+rVV10 converged them, and any other method is a single point on those. This sort of step hasn't been checked against measurements. Where 17 of our saddles' energies from the gas were set against experiments, mostly for small molecules on silicon and metals, r²SCAN+rVV10 was off by 0.38 eV on average (70% of their mean size), and too low in 16. On the same structures the error was 0.30 eV (55%) in rev-vdW-DF2, 0.28 eV (51%) in RPBE. RPBE has no dispersion term, so can put a state that dispersion binds, as it does a large adsorbed molecule, far too high. The methods' agreement is therefore also counted without it. A value “on a cluster” is a hybrid's on the slab, corrected to the named method on a cluster that is cut from it, and so isn't independent of that hybrid's."}], "members": [{"member": "Hf", "r²SCAN+rVV10": 0.93, "HSE06-D3(BJ)": 0.68, "rev-vdW-DF2": 0.94, "RPBE": 1.92, "ωB97M-V": 1.04}, {"member": "Si", "r²SCAN+rVV10": 1.47, "CCSD(T) on a cluster": 1.68, "HSE06-D3(BJ)": 1.31, "rev-vdW-DF2": 1.28, "RPBE": 2.38, "ωB97M-V": 1.63}, {"member": "Ti", "r²SCAN+rVV10": 0.88, "HSE06-D3(BJ)": 0.64, "rev-vdW-DF2": 0.89, "RPBE": 1.91, "ωB97M-V on a cluster": 0.91}, {"member": "Zr", "r²SCAN+rVV10": 0.84, "HSE06-D3(BJ)": 0.58, "rev-vdW-DF2": 0.85, "RPBE": 1.86, "ωB97M-V": 0.95}], "agreement": {"margin": 0.03, "all methods but RPBE and CCSD(T) on a cluster and ωB97M-V on a cluster": {"on_each_member's_sign": {"agree": 4, "disagree": 0}, "on_each_pair's_order": {"agree": 6, "disagree": 0}}, "all methods": {"on_each_member's_sign": {"agree": 4, "disagree": 0}, "on_each_pair's_order": {"agree": 5, "disagree": 0, "too_close_to_tell": 1}}, "HSE06-D3(BJ) against r²SCAN+rVV10": {"on_each_member's_sign": {"agree": 4, "disagree": 0}, "on_each_pair's_order": {"agree": 6, "disagree": 0}, "mean_difference": -0.227, "mean_absolute_difference_as_percent_of_the_mean_size": 22.1, "mean_absolute_difference_in_changes_between_members_as_percent_of_their_mean_size": 16.0}, "rev-vdW-DF2 against r²SCAN+rVV10": {"on_each_member's_sign": {"agree": 4, "disagree": 0}, "on_each_pair's_order": {"agree": 6, "disagree": 0}, "mean_difference": -0.04, "mean_absolute_difference_as_percent_of_the_mean_size": 5.3, "mean_absolute_difference_in_changes_between_members_as_percent_of_their_mean_size": 30.9}, "ωB97M-V against r²SCAN+rVV10": {"on_each_member's_sign": {"agree": 3, "disagree": 0}, "on_each_pair's_order": {"agree": 3, "disagree": 0}, "mean_difference": 0.127, "mean_absolute_difference_as_percent_of_the_mean_size": 11.7, "mean_absolute_difference_in_changes_between_members_as_percent_of_their_mean_size": 7.9}, "RPBE against r²SCAN+rVV10": {"on_each_member's_sign": {"agree": 4, "disagree": 0}, "on_each_pair's_order": {"agree": 5, "disagree": 0, "too_close_to_tell": 1}, "mean_difference": 0.987, "mean_absolute_difference_as_percent_of_the_mean_size": 95.9, "mean_absolute_difference_in_changes_between_members_as_percent_of_their_mean_size": 20.1}}}, {"quantity": "the adsorption energy, in eV", "methods_and_checks": [{"for": ["Hf", "Zr"], "about": "Plane-wave PAW DFT on slabs in the DFT code, with no zero-point terms. A learned potential proposed the structures, r²SCAN+rVV10 converged them, and any other method is a single point on those. This sort of step hasn't been checked against measurements. Where 17 of our saddles' energies from the gas were set against experiments, mostly for small molecules on silicon and metals, r²SCAN+rVV10 was off by 0.38 eV on average (70% of their mean size), and too low in 16. On the same structures the error was 0.30 eV (55%) in rev-vdW-DF2, 0.28 eV (51%) in RPBE. RPBE has no dispersion term, so can put a state that dispersion binds, as it does a large adsorbed molecule, far too high. The methods' agreement is therefore also counted without it."}, {"for": ["Si", "Ti"], "about": "Plane-wave PAW DFT on slabs in the DFT code, with no zero-point terms. A learned potential proposed the structures, r²SCAN+rVV10 converged them, and any other method is a single point on those. This sort of step hasn't been checked against measurements. Where 17 of our saddles' energies from the gas were set against experiments, mostly for small molecules on silicon and metals, r²SCAN+rVV10 was off by 0.38 eV on average (70% of their mean size), and too low in 16. On the same structures the error was 0.30 eV (55%) in rev-vdW-DF2, 0.28 eV (51%) in RPBE. RPBE has no dispersion term, so can put a state that dispersion binds, as it does a large adsorbed molecule, far too high. The methods' agreement is therefore also counted without it. A value “on a cluster” is a hybrid's on the slab, corrected to the named method on a cluster that is cut from it, and so isn't independent of that hybrid's."}], "members": [{"member": "Hf", "r²SCAN+rVV10": -0.56, "HSE06-D3(BJ)": -0.79, "rev-vdW-DF2": -0.46, "RPBE": 0.52, "ωB97M-V": -0.67}, {"member": "Si", "r²SCAN+rVV10": -0.33, "CCSD(T) on a cluster": -0.43, "HSE06-D3(BJ)": -0.5, "rev-vdW-DF2": -0.29, "RPBE": 0.38, "ωB97M-V": -0.44}, {"member": "Ti", "r²SCAN+rVV10": -0.43, "HSE06-D3(BJ)": -0.64, "rev-vdW-DF2": -0.35, "RPBE": 0.5, "ωB97M-V on a cluster": -0.6}, {"member": "Zr", "r²SCAN+rVV10": -0.57, "HSE06-D3(BJ)": -0.81, "rev-vdW-DF2": -0.48, "RPBE": 0.51, "ωB97M-V": -0.69}], "agreement": {"margin": 0.03, "all methods but RPBE and CCSD(T) on a cluster and ωB97M-V on a cluster": {"on_each_member's_sign": {"agree": 4, "disagree": 0}, "on_each_pair's_order": {"agree": 5, "disagree": 0, "too_close_to_tell": 1}}, "all methods": {"on_each_member's_sign": {"agree": 0, "disagree": 4}, "on_each_pair's_order": {"agree": 0, "disagree": 3, "too_close_to_tell": 3}}, "HSE06-D3(BJ) against r²SCAN+rVV10": {"on_each_member's_sign": {"agree": 4, "disagree": 0}, "on_each_pair's_order": {"agree": 5, "disagree": 0, "too_close_to_tell": 1}, "mean_difference": -0.213, "mean_absolute_difference_as_percent_of_the_mean_size": 45.0, "mean_absolute_difference_in_changes_between_members_as_percent_of_their_mean_size": 27.1}, "rev-vdW-DF2 against r²SCAN+rVV10": {"on_each_member's_sign": {"agree": 4, "disagree": 0}, "on_each_pair's_order": {"agree": 5, "disagree": 0, "too_close_to_tell": 1}, "mean_difference": 0.0775, "mean_absolute_difference_as_percent_of_the_mean_size": 16.4, "mean_absolute_difference_in_changes_between_members_as_percent_of_their_mean_size": 22.4}, "ωB97M-V against r²SCAN+rVV10": {"on_each_member's_sign": {"agree": 3, "disagree": 0}, "on_each_pair's_order": {"agree": 2, "disagree": 0, "too_close_to_tell": 1}, "mean_difference": -0.113, "mean_absolute_difference_as_percent_of_the_mean_size": 23.3, "mean_absolute_difference_in_changes_between_members_as_percent_of_their_mean_size": 4.2}, "RPBE against r²SCAN+rVV10": {"on_each_member's_sign": {"agree": 0, "disagree": 4}, "on_each_pair's_order": {"agree": 0, "disagree": 3, "too_close_to_tell": 3}, "mean_difference": 0.95, "mean_absolute_difference_as_percent_of_the_mean_size": 201.1, "mean_absolute_difference_in_changes_between_members_as_percent_of_their_mean_size": 148.2}}}, {"quantity": "the reaction energy, in eV", "methods_and_checks": [{"for": ["Hf", "Zr"], "about": "Plane-wave PAW DFT on slabs in the DFT code, with no zero-point terms. A learned potential proposed the structures, r²SCAN+rVV10 converged them, and any other method is a single point on those. This sort of step hasn't been checked against measurements. Where 17 of our saddles' energies from the gas were set against experiments, mostly for small molecules on silicon and metals, r²SCAN+rVV10 was off by 0.38 eV on average (70% of their mean size), and too low in 16. On the same structures the error was 0.30 eV (55%) in rev-vdW-DF2, 0.28 eV (51%) in RPBE. RPBE has no dispersion term, so can put a state that dispersion binds, as it does a large adsorbed molecule, far too high. The methods' agreement is therefore also counted without it."}, {"for": ["Si", "Ti"], "about": "Plane-wave PAW DFT on slabs in the DFT code, with no zero-point terms. A learned potential proposed the structures, r²SCAN+rVV10 converged them, and any other method is a single point on those. This sort of step hasn't been checked against measurements. Where 17 of our saddles' energies from the gas were set against experiments, mostly for small molecules on silicon and metals, r²SCAN+rVV10 was off by 0.38 eV on average (70% of their mean size), and too low in 16. On the same structures the error was 0.30 eV (55%) in rev-vdW-DF2, 0.28 eV (51%) in RPBE. RPBE has no dispersion term, so can put a state that dispersion binds, as it does a large adsorbed molecule, far too high. The methods' agreement is therefore also counted without it. A value “on a cluster” is a hybrid's on the slab, corrected to the named method on a cluster that is cut from it, and so isn't independent of that hybrid's."}], "members": [{"member": "Hf", "r²SCAN+rVV10": 1.15, "HSE06-D3(BJ)": 0.86, "rev-vdW-DF2": 1.08, "RPBE": 1.51, "ωB97M-V": 1.12}, {"member": "Si", "r²SCAN+rVV10": 0.29, "CCSD(T) on a cluster": 0.18, "HSE06-D3(BJ)": 0.0, "rev-vdW-DF2": 0.2, "RPBE": 0.67, "ωB97M-V": 0.22}, {"member": "Ti", "r²SCAN+rVV10": 0.81, "HSE06-D3(BJ)": 0.49, "rev-vdW-DF2": 0.77, "RPBE": 1.22, "ωB97M-V on a cluster": 0.56}, {"member": "Zr", "r²SCAN+rVV10": 1.08, "HSE06-D3(BJ)": 0.8, "rev-vdW-DF2": 1.03, "RPBE": 1.47, "ωB97M-V": 1.08}], "agreement": {"margin": 0.03, "all methods but RPBE and CCSD(T) on a cluster and ωB97M-V on a cluster": {"on_each_member's_sign": {"agree": 3, "disagree": 0, "too_close_to_tell": 1}, "on_each_pair's_order": {"agree": 6, "disagree": 0}}, "all methods": {"on_each_member's_sign": {"agree": 3, "disagree": 0, "too_close_to_tell": 1}, "on_each_pair's_order": {"agree": 6, "disagree": 0}}, "HSE06-D3(BJ) against r²SCAN+rVV10": {"on_each_member's_sign": {"agree": 3, "disagree": 0, "too_close_to_tell": 1}, "on_each_pair's_order": {"agree": 6, "disagree": 0}, "mean_difference": -0.295, "mean_absolute_difference_as_percent_of_the_mean_size": 35.4, "mean_absolute_difference_in_changes_between_members_as_percent_of_their_mean_size": 4.2}, "rev-vdW-DF2 against r²SCAN+rVV10": {"on_each_member's_sign": {"agree": 4, "disagree": 0}, "on_each_pair's_order": {"agree": 6, "disagree": 0}, "mean_difference": -0.0625, "mean_absolute_difference_as_percent_of_the_mean_size": 7.5, "mean_absolute_difference_in_changes_between_members_as_percent_of_their_mean_size": 6.0}, "ωB97M-V against r²SCAN+rVV10": {"on_each_member's_sign": {"agree": 3, "disagree": 0}, "on_each_pair's_order": {"agree": 3, "disagree": 0}, "mean_difference": -0.0333, "mean_absolute_difference_as_percent_of_the_mean_size": 4.0, "mean_absolute_difference_in_changes_between_members_as_percent_of_their_mean_size": 8.1}, "RPBE against r²SCAN+rVV10": {"on_each_member's_sign": {"agree": 4, "disagree": 0}, "on_each_pair's_order": {"agree": 6, "disagree": 0}, "mean_difference": 0.385, "mean_absolute_difference_as_percent_of_the_mean_size": 46.2, "mean_absolute_difference_in_changes_between_members_as_percent_of_their_mean_size": 5.6}}}]}